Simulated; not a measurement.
{"formula": "Sc4O4S3", "space_group": "Amm2", "property": "relaxed structure and formation energy", "method": {"name": "r²SCAN", "program": "dft", "known_error": "On oxides and halides in our tests, it missed measured formation enthalpies by 0.07 eV per atom and volumes by 1% on average. Its competing phases and elements may have used any of our builds. Put on one zero, their energies agreed within 0.13 meV per atom in nine of ten, but about one magnetic run in fifty ended in another state."}, "notes": ["A learned potential took the relaxation's first steps, and DFT finished it. No distortion of lower symmetry was looked for, except any that an order of spins or orbitals brings, so the crystal may be unstable against one.", "The hull is built from a list of measured and predicted phases of these elements, in the same method. Most of those were relaxed by a learned potential and then loosely by DFT, which in a few left the potential's cell as it was.", "In our tests the cohesive energies of 22 transition metals missed by 0.4 eV per atom on average, and a compound carries its elements' errors in proportion.", "A label such as Sc1 counts that element's sites, in the structure's order.", "The formation energy is relative to hcp Sc (ferromagnetic in r²SCAN, unlike the real metal; the moments lower that metal by about 40 meV per Sc atom), O₂ molecules and orthorhombic S₈.", "Our list of phases has no other structure of this formula, so none was compared.", "The gap in r²SCAN is typically 20 to 30% too narrow, by our tests."], "values": {"formation_energy_eV_per_atom": -2.982, "energy_above_hull_meV_per_atom": 52, "cohesive_energy_eV_per_atom": 6.29, "band_gap_eV": 1.93, "gap_is_direct": true, "least_direct_gap_eV": 1.93, "density_g_per_cm3": 3.63, "volume_Å3_per_atom": 14.15, "magnetic_order": "none", "dimensions_of_bonding": 3, "is_polar": true, "nearest_neighbours_Å": {"Sc–O": 2.05, "S–S": 2.12, "Sc–S": 2.7}, "neighbours": {"Sc1": "4 O (2 at 2.05 and 2 at 2.11 Å) and 2 S at 2.70 Å [1 more S at 3.61 Å]", "Sc2 and Sc3": "4 O at 2.09 to 2.17 Å and 4 S at 2.76 to 3.02 Å", "O1": "4 Sc (2 at 2.05 and 2 at 2.09 Å)", "O2": "4 Sc (2 at 2.09 and 2 at 2.17 Å)", "O3": "4 Sc (2 at 2.09 and 2 at 2.11 Å)", "S1": "6 Sc (2 at 2.70 and 4 at 3.02 Å, the nearest two 81° apart)", "S2": "1 S at 2.12 Å and 4 Sc (2 at 2.76 and 2 at 2.81 Å)"}, "shortest_distances_of_other_pairs_Å": {"Sc–Sc": 3.25}, "lowest_mixture_of_other_formulas": [{"formula": "Sc2O2S", "space_group": "P6_3/mmc", "share_of_atoms": 0.909, "formation_energy_eV_per_atom": -3.338, "structure_is_from": "the Materials Project"}, {"formula": "S", "share_of_atoms": 0.091}], "energy_above_that_mixture_meV_per_atom": 52}, "structure": {"cell": {"a": 7.825, "b": 3.513, "c": 11.323}, "sites": [["Sc", "2a", 0, 0, 0], ["Sc", "2b", 0.5, 0, 0.0134], ["Sc", "4c", 0.2381, 0, 0.677], ["O", "2a", 0, 0, 0.5928], ["O", "2b", 0.5, 0, 0.6139], ["O", "4c", 0.2459, 0, 0.0767], ["S", "2a", 0, 0, 0.3191], ["S", "4c", 0.3642, 0, 0.3436]], "relaxed_in": "r²SCAN", "before_relaxation": {"source": "a calculated one from the Alexandria database", "space_group": "Amm2", "cell": {"a": 7.851, "b": 3.536, "c": 11.414}, "sites": [["Sc", "2a", 0, 0, 0], ["Sc", "2b", 0.5, 0, 0.0117], ["Sc", "4c", 0.2391, 0, 0.6767], ["O", "2a", 0, 0, 0.5935], ["O", "2b", 0.5, 0, 0.6125], ["O", "4c", 0.2461, 0, 0.0763], ["S", "2a", 0, 0, 0.3207], ["S", "4c", 0.3626, 0, 0.3426]]}}, "notes_on_the_results": {"notes": ["Through its 4 O and 2 S, Sc1 shares edges with 8 Sc, and corners with 6 Sc (Sc–O/S–Sc 136 to 141°). Through its 4 O and 4 S, Sc2 shares faces with 2 Sc, edges with 6 Sc, and corners with 6 Sc. Through its 4 O and 4 S, Sc3 shares faces with 3 Sc, edges with 6 Sc, and corners with 7 Sc.", "No moments survive from a start with parallel spins.", "The band gap is direct, at the zone-boundary point k = (0.5, 0, 0). The conduction bands are as low at the zone-boundary point k = (0.5, 0, 1), to within 0.01 eV. Here k is in the reciprocal axes of the conventional cell."]}, "run_times": {"relaxation_and_ground_state": ["The learned potential PET-MAD, first guess at the structure, which DFT may not use (11 atoms): 17 s on 4 vCPUs (AMD EPYC).", "r²SCAN single point, 2 runs (11 atoms): 12 s (288 k-points) and 15 s (81 k-points, spin-polarised) on 4 vCPUs (AMD EPYC).", "r²SCAN relaxation (11 atoms, 81 k-points, 5 steps): 15 s on 4 vCPUs (AMD EPYC).", "r²SCAN relaxation (11 atoms, 288 k-points, 5 steps): 12 s on 16 vCPUs (AMD EPYC).", "r²SCAN single point with band energies, 5 runs (11 atoms, 81 k-points): from 8 s (bands at 10 k-points) to 19 s (bands at 99 k-points) on 4 vCPUs (AMD EPYC), summing to 67 s.", "Together these used 12 vCPU-minutes."]}}